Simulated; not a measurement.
{"formula": "BiAlBr6", "space_group": "P-1", "property": "band gap", "method": {"name": "HSE06, without phonons or spin–orbit coupling, but for the values that name the coupling", "program": "dft", "known_error": "In our tests on 56 compounds of Tl, Pb or Bi, HSE06 without spin–orbit coupling missed the measured gap by 0.5 eV on average, and was usually too wide."}, "notes": ["The change that spin–orbit coupling makes to the gap is from HSE06 made self-consistent with it.", "In our tests on 16 gaps under 4 eV, HSE06 with the coupling was 0.2 eV narrower than measured on average, and it can be 1 eV narrower in an ionic crystal."], "structure": {"cell": {"a": 7.604, "b": 7.715, "c": 9.662, "alpha": 103.99, "beta": 102.38, "gamma": 100.58}, "sites": [["Bi", "2i", 0.0196, 0.1968, 0.2075], ["Al", "2i", 0.2253, 0.3198, 0.6563], ["Br", "2i", 0.0869, 0.7588, 0.4597], ["Br", "2i", 0.2033, 0.9328, 0.0936], ["Br", "2i", 0.2102, 0.469, 0.1444], ["Br", "2i", 0.3194, 0.6314, 0.7926], ["Br", "2i", 0.3186, 0.1559, 0.8154], ["Br", "2i", 0.3672, 0.2589, 0.464]], "relaxed_in": "r²SCAN+rVV10", "starting_structure": "a measured one from the Crystallography Open Database"}, "values": {"band_gap_eV": 3.64, "gap_type": "direct", "valence_top_at": "Γ", "conduction_bottom_at": "Γ", "least_direct_gap_eV": 3.64, "band_gap_with_spin_orbit_eV": 2.85, "least_direct_gap_with_spin_orbit_eV": 2.85}, "ground_state": {"method": "r²SCAN+rVV10", "program": "dft", "energy_above_hull_meV_per_atom": 1, "band_gap_eV": 3.04, "band_gap_with_spin_orbit_eV": 2.25, "magnetic_order": "none"}, "run_times": {"this_property": ["HSE06 single point with band energies (16 atoms, 12 k-points, bands at 6 k-points): 26 s on 16 vCPUs (AMD EPYC).", "HSE06 single point (16 atoms, 8 k-points): 12 s on 16 vCPUs (AMD EPYC).", "HSE06+SOC single point (16 atoms, 8 k-points): 55 s on 16 vCPUs (AMD EPYC).", "Together these used 25 vCPU-minutes."]}}